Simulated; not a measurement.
{"formula": "YAl3C3", "space_group": "P6_3/mmc", "property": "spin–orbit splittings at the band edges", "method": {"name": "r²SCAN with spin–orbit coupling", "program": "dft", "known_error": "In our tests on 11 semiconductors with no atom heavier than tellurium, r²SCAN's split-off energies were typically 5% under the measured ones (in Carrier and Wei, arXiv:cond-mat/0403409), while its gaps are usually too narrow, and its spin splittings have had only one test against measurement (Sakano et al., arXiv:1205.3005)."}, "notes": ["The bands, and so the gap, were made self-consistent with spin–orbit coupling, with no atom moved.", "The crystal has an inversion, which with time reversal keeps every level twofold, so no band's spins are split.", "The remaining notes are on the crystal's structure and ground state.", "In an intermetallic compound, boride, carbide or silicide of a transition metal, the gap in r²SCAN can be too wide as well as too narrow."], "structure": {"cell": {"a": 3.421, "c": 17.275}, "sites": [["Y", "2a", 0, 0, 0], ["Al", "2c", "1/3", "2/3", 0.25], ["Al", "4f", "1/3", "2/3", 0.6342], ["C", "2d", "1/3", "2/3", 0.75], ["C", "4f", "1/3", "2/3", 0.0935]], "relaxed_in": "r²SCAN", "starting_structure": "a calculated one from the Materials Project"}, "values": {"r²SCAN_gap_without_the_coupling_eV": 0.22, "r²SCAN_gap_with_the_coupling_eV": 0.22, "valence_top_at": "Γ", "conduction_bottom_at": "M", "valence_spin_splitting_meV": 0, "valence_spin_splitting_coefficient_α_eV_Å": 0, "conduction_spin_splitting_meV": 0, "conduction_spin_splitting_coefficient_α_eV_Å": 0}, "ground_state": {"method": "r²SCAN", "program": "dft", "energy_above_hull_meV_per_atom": 0, "magnetic_order": "none"}, "notes_on_the_results": {"notes": ["Without the coupling, neither edge is a threefold level that lies clear of the other bands, so no split-off energy is given."]}, "run_times": {"this_property": ["r²SCAN+SOC single point with band energies (14 atoms, 128 k-points, with a search for the band edges): 38 s on 16 vCPUs (AMD EPYC)."]}}